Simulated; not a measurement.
{"series": "Core levels after adsorption of Hf(MeCp)2Me(OMe) on the close-packed faces of bare metals", "what_changes": "the metal", "about": "These values are gathered from the members' own records, and the series may have further members that aren't given here. A pair of members is compared in the methods that have both. The methods disagree on it if two put it in opposite orders, each by more than any stated margin, and it's otherwise too close to tell if one is within that margin. Signs are counted likewise. A percentage is null where the mean size is within the margin. Agreement between methods doesn't show that they're right.", "quantities": [{"quantity": "Hf 4f7/2 binding energy from the Fermi level, in eV", "methods_and_checks": ["Plane-wave PAW DFT in VASP 6.6.1, as the difference of total energies with and without a core hole, corrected on a surface for the hole's periodic images. Each functional takes the same structure, which r²SCAN+rVV10 in our DFT code relaxed, mostly from a learned potential's proposal. Each element's binding energies are tied to one measured line, so the functionals' agreement on their size shows little, and it's their changes between members that test them. The runs have a frozen core, and on our test molecules r²SCAN's 2p shifts of Al, Si, P and S were on average 6 to 7% larger than all-electron PySCF's, by up to 0.6 eV, and some metals' were off by as large a share or more. A small shift whose initial- and final-state parts nearly cancel can be off by a larger one. A member with unlike atoms of an element gives the sort that its note names. Unless the quantity names an element, that atom can be of another element from one member to the next, as the one that binds comes first. Outside metals each face has its own zero, its vacuum level, so a change of binding energy between faces includes that of their potentials, and spectra wouldn't show it as it stands. Members can differ in their site and coverage, and their own records have the known errors."], "members": [{"member": "bare Mo(110)", "note": "4f7/2 of Hf in Hf(MeCp)2Me(OMe), bonded to O, H and 11 C, and to Mo of the surface; its own record has a doubt; its sort is unchecked against measurements", "r²SCAN": 16.36, "RPBE": 16.2, "PBEsol": 16.1}, {"member": "bare Ru(0001)", "note": "4f7/2 of Hf in Hf(MeCp)2Me(OMe), bonded to O and 7 C, and to 3 Ru of the surface; its own record has a doubt; its sort is unchecked against measurements", "r²SCAN": 15.52, "RPBE": 15.39, "PBEsol": 15.3}], "agreement": {"margin": 0.1, "all methods": {"on_each_member's_sign": {"agree": 2, "disagree": 0}, "on_each_pair's_order": {"agree": 1, "disagree": 0}}, "RPBE against r²SCAN": {"on_each_member's_sign": {"agree": 2, "disagree": 0}, "on_each_pair's_order": {"agree": 1, "disagree": 0}, "mean_difference": -0.145, "mean_absolute_difference_as_percent_of_the_mean_size": 0.9, "mean_absolute_difference_in_changes_between_members_as_percent_of_their_mean_size": 3.6}, "PBEsol against r²SCAN": {"on_each_member's_sign": {"agree": 2, "disagree": 0}, "on_each_pair's_order": {"agree": 1, "disagree": 0}, "mean_difference": -0.24, "mean_absolute_difference_as_percent_of_the_mean_size": 1.5, "mean_absolute_difference_in_changes_between_members_as_percent_of_their_mean_size": 4.8}}}, {"quantity": "shift from free Hf(MeCp)2Me(OMe)'s Hf bonded to O and 11 C, in eV", "methods_and_checks": ["Plane-wave PAW DFT in VASP 6.6.1, as the difference of total energies with and without a core hole, corrected on a surface for the hole's periodic images. Each functional takes the same structure, which r²SCAN+rVV10 in our DFT code relaxed, mostly from a learned potential's proposal. Each element's binding energies are tied to one measured line, so the functionals' agreement on their size shows little, and it's their changes between members that test them. The runs have a frozen core, and on our test molecules r²SCAN's 2p shifts of Al, Si, P and S were on average 6 to 7% larger than all-electron PySCF's, by up to 0.6 eV, and some metals' were off by as large a share or more. A small shift whose initial- and final-state parts nearly cancel can be off by a larger one. A member with unlike atoms of an element gives the sort that its note names. Unless the quantity names an element, that atom can be of another element from one member to the next, as the one that binds comes first. Outside metals each face has its own zero, its vacuum level, so a change of binding energy between faces includes that of their potentials, and spectra wouldn't show it as it stands. Members can differ in their site and coverage, and their own records have the known errors."], "members": [{"member": "bare Mo(110)", "note": "4f7/2 of Hf in Hf(MeCp)2Me(OMe), bonded to O, H and 11 C, and to Mo of the surface; counted from free Hf(MeCp)2Me(OMe)'s Hf bonded to O and 11 C; its own record has a doubt; its sort is unchecked against measurements", "r²SCAN": 0.16, "RPBE": 0.02, "PBEsol": 0.23}, {"member": "bare Ru(0001)", "note": "4f7/2 of Hf in Hf(MeCp)2Me(OMe), bonded to O and 7 C, and to 3 Ru of the surface; counted from free Hf(MeCp)2Me(OMe)'s Hf bonded to O and 11 C; its own record has a doubt; its sort is unchecked against measurements", "r²SCAN": -0.26, "RPBE": -0.36, "PBEsol": -0.14}], "agreement": {"margin": 0.1, "all methods": {"on_each_member's_sign": {"agree": 1, "disagree": 0, "too_close_to_tell": 1}, "on_each_pair's_order": {"agree": 1, "disagree": 0}}, "RPBE against r²SCAN": {"on_each_member's_sign": {"agree": 1, "disagree": 0, "too_close_to_tell": 1}, "on_each_pair's_order": {"agree": 1, "disagree": 0}, "mean_difference": -0.12, "mean_absolute_difference_as_percent_of_the_mean_size": 57.1, "mean_absolute_difference_in_changes_between_members_as_percent_of_their_mean_size": 9.5}, "PBEsol against r²SCAN": {"on_each_member's_sign": {"agree": 2, "disagree": 0}, "on_each_pair's_order": {"agree": 1, "disagree": 0}, "mean_difference": 0.095, "mean_absolute_difference_as_percent_of_the_mean_size": 45.2, "mean_absolute_difference_in_changes_between_members_as_percent_of_their_mean_size": 11.9}}}, {"quantity": "O 1s binding energy from the Fermi level, in eV", "methods_and_checks": ["Plane-wave PAW DFT in VASP 6.6.1, as the difference of total energies with and without a core hole, corrected on a surface for the hole's periodic images. Each functional takes the same structure, which r²SCAN+rVV10 in our DFT code relaxed, mostly from a learned potential's proposal. Each element's binding energies are tied to one measured line, so the functionals' agreement on their size shows little, and it's their changes between members that test them. The runs have a frozen core, and on our test molecules r²SCAN's 2p shifts of Al, Si, P and S were on average 6 to 7% larger than all-electron PySCF's, by up to 0.6 eV, and some metals' were off by as large a share or more. A small shift whose initial- and final-state parts nearly cancel can be off by a larger one. A member with unlike atoms of an element gives the sort that its note names. Unless the quantity names an element, that atom can be of another element from one member to the next, as the one that binds comes first. Outside metals each face has its own zero, its vacuum level, so a change of binding energy between faces includes that of their potentials, and spectra wouldn't show it as it stands. Members can differ in their site and coverage, and their own records have the known errors."], "members": [{"member": "bare Mo(110)", "note": "1s of O in Hf(MeCp)2Me(OMe), bonded to C and Hf, and to Mo of the surface; its own record has a doubt; its sort is unchecked against measurements", "r²SCAN": 532.14, "RPBE": 532.09, "PBEsol": 532.25}, {"member": "bare Ru(0001)", "note": "1s of O in Hf(MeCp)2Me(OMe), bonded to C and Hf, and to Ru of the surface; its own record has a doubt; its sort is unchecked against measurements", "r²SCAN": 531.74, "RPBE": 531.71, "PBEsol": 531.86}], "agreement": {"margin": 0.1, "all methods": {"on_each_member's_sign": {"agree": 2, "disagree": 0}, "on_each_pair's_order": {"agree": 1, "disagree": 0}}, "RPBE against r²SCAN": {"on_each_member's_sign": {"agree": 2, "disagree": 0}, "on_each_pair's_order": {"agree": 1, "disagree": 0}, "mean_difference": -0.04, "mean_absolute_difference_as_percent_of_the_mean_size": 0.0, "mean_absolute_difference_in_changes_between_members_as_percent_of_their_mean_size": 5.0}, "PBEsol against r²SCAN": {"on_each_member's_sign": {"agree": 2, "disagree": 0}, "on_each_pair's_order": {"agree": 1, "disagree": 0}, "mean_difference": 0.115, "mean_absolute_difference_as_percent_of_the_mean_size": 0.0, "mean_absolute_difference_in_changes_between_members_as_percent_of_their_mean_size": 2.5}}}, {"quantity": "shift from free Hf(MeCp)2Me(OMe)'s O bonded to C and Hf, in eV", "methods_and_checks": ["Plane-wave PAW DFT in VASP 6.6.1, as the difference of total energies with and without a core hole, corrected on a surface for the hole's periodic images. Each functional takes the same structure, which r²SCAN+rVV10 in our DFT code relaxed, mostly from a learned potential's proposal. Each element's binding energies are tied to one measured line, so the functionals' agreement on their size shows little, and it's their changes between members that test them. The runs have a frozen core, and on our test molecules r²SCAN's 2p shifts of Al, Si, P and S were on average 6 to 7% larger than all-electron PySCF's, by up to 0.6 eV, and some metals' were off by as large a share or more. A small shift whose initial- and final-state parts nearly cancel can be off by a larger one. A member with unlike atoms of an element gives the sort that its note names. Unless the quantity names an element, that atom can be of another element from one member to the next, as the one that binds comes first. Outside metals each face has its own zero, its vacuum level, so a change of binding energy between faces includes that of their potentials, and spectra wouldn't show it as it stands. Members can differ in their site and coverage, and their own records have the known errors."], "members": [{"member": "bare Mo(110)", "note": "1s of O in Hf(MeCp)2Me(OMe), bonded to C and Hf, and to Mo of the surface; counted from free Hf(MeCp)2Me(OMe)'s O bonded to C and Hf; its own record has a doubt; its sort is unchecked against measurements", "r²SCAN": 0.33, "RPBE": 0.19, "PBEsol": 0.38}, {"member": "bare Ru(0001)", "note": "1s of O in Hf(MeCp)2Me(OMe), bonded to C and Hf, and to Ru of the surface; counted from free Hf(MeCp)2Me(OMe)'s O bonded to C and Hf; its own record has a doubt; its sort is unchecked against measurements", "r²SCAN": 0.35, "RPBE": 0.23, "PBEsol": 0.42}], "agreement": {"margin": 0.1, "all methods": {"on_each_member's_sign": {"agree": 2, "disagree": 0}, "on_each_pair's_order": {"agree": 0, "disagree": 0, "too_close_to_tell": 1}}, "RPBE against r²SCAN": {"on_each_member's_sign": {"agree": 2, "disagree": 0}, "on_each_pair's_order": {"agree": 0, "disagree": 0, "too_close_to_tell": 1}, "mean_difference": -0.13, "mean_absolute_difference_as_percent_of_the_mean_size": 38.2, "mean_absolute_difference_in_changes_between_members_as_percent_of_their_mean_size": null}, "PBEsol against r²SCAN": {"on_each_member's_sign": {"agree": 2, "disagree": 0}, "on_each_pair's_order": {"agree": 0, "disagree": 0, "too_close_to_tell": 1}, "mean_difference": 0.06, "mean_absolute_difference_as_percent_of_the_mean_size": 17.6, "mean_absolute_difference_in_changes_between_members_as_percent_of_their_mean_size": null}}}, {"quantity": "C 1s binding energy from the Fermi level, in eV", "methods_and_checks": ["Plane-wave PAW DFT in VASP 6.6.1, as the difference of total energies with and without a core hole, corrected on a surface for the hole's periodic images. Each functional takes the same structure, which r²SCAN+rVV10 in our DFT code relaxed, mostly from a learned potential's proposal. Each element's binding energies are tied to one measured line, so the functionals' agreement on their size shows little, and it's their changes between members that test them. The runs have a frozen core, and on our test molecules r²SCAN's 2p shifts of Al, Si, P and S were on average 6 to 7% larger than all-electron PySCF's, by up to 0.6 eV, and some metals' were off by as large a share or more. A small shift whose initial- and final-state parts nearly cancel can be off by a larger one. A member with unlike atoms of an element gives the sort that its note names. Unless the quantity names an element, that atom can be of another element from one member to the next, as the one that binds comes first. Outside metals each face has its own zero, its vacuum level, so a change of binding energy between faces includes that of their potentials, and spectra wouldn't show it as it stands. Members can differ in their site and coverage, and their own records have the known errors."], "members": [{"member": "bare Mo(110)", "note": "1s of C in Hf(MeCp)2Me(OMe), bonded to 3 H and Hf, and to 3 Mo of the surface; its own record has a doubt; its sort is unchecked against measurements", "r²SCAN": 284.91, "RPBE": 284.95, "PBEsol": 285.03}, {"member": "bare Ru(0001)", "note": "1s of C in Hf(MeCp)2Me(OMe), bonded to 3 H and Hf, and to 3 Ru of the surface; its own record has a doubt; its sort is unchecked against measurements", "r²SCAN": 284.71, "RPBE": 284.73, "PBEsol": 284.8}], "agreement": {"margin": 0.1, "all methods": {"on_each_member's_sign": {"agree": 2, "disagree": 0}, "on_each_pair's_order": {"agree": 1, "disagree": 0}}, "RPBE against r²SCAN": {"on_each_member's_sign": {"agree": 2, "disagree": 0}, "on_each_pair's_order": {"agree": 1, "disagree": 0}, "mean_difference": 0.03, "mean_absolute_difference_as_percent_of_the_mean_size": 0.0, "mean_absolute_difference_in_changes_between_members_as_percent_of_their_mean_size": 10.0}, "PBEsol against r²SCAN": {"on_each_member's_sign": {"agree": 2, "disagree": 0}, "on_each_pair's_order": {"agree": 1, "disagree": 0}, "mean_difference": 0.105, "mean_absolute_difference_as_percent_of_the_mean_size": 0.0, "mean_absolute_difference_in_changes_between_members_as_percent_of_their_mean_size": 15.0}}}, {"quantity": "shift from free Hf(MeCp)2Me(OMe)'s C bonded to 3 H and Hf, in eV", "methods_and_checks": ["Plane-wave PAW DFT in VASP 6.6.1, as the difference of total energies with and without a core hole, corrected on a surface for the hole's periodic images. Each functional takes the same structure, which r²SCAN+rVV10 in our DFT code relaxed, mostly from a learned potential's proposal. Each element's binding energies are tied to one measured line, so the functionals' agreement on their size shows little, and it's their changes between members that test them. The runs have a frozen core, and on our test molecules r²SCAN's 2p shifts of Al, Si, P and S were on average 6 to 7% larger than all-electron PySCF's, by up to 0.6 eV, and some metals' were off by as large a share or more. A small shift whose initial- and final-state parts nearly cancel can be off by a larger one. A member with unlike atoms of an element gives the sort that its note names. Unless the quantity names an element, that atom can be of another element from one member to the next, as the one that binds comes first. Outside metals each face has its own zero, its vacuum level, so a change of binding energy between faces includes that of their potentials, and spectra wouldn't show it as it stands. Members can differ in their site and coverage, and their own records have the known errors."], "members": [{"member": "bare Mo(110)", "note": "1s of C in Hf(MeCp)2Me(OMe), bonded to 3 H and Hf, and to 3 Mo of the surface; counted from free Hf(MeCp)2Me(OMe)'s C bonded to 3 H and Hf; its own record has a doubt; its sort is unchecked against measurements", "r²SCAN": 1.37, "RPBE": 1.23, "PBEsol": 1.46}, {"member": "bare Ru(0001)", "note": "1s of C in Hf(MeCp)2Me(OMe), bonded to 3 H and Hf, and to 3 Ru of the surface; counted from free Hf(MeCp)2Me(OMe)'s C bonded to 3 H and Hf; its own record has a doubt; its sort is unchecked against measurements", "r²SCAN": 1.58, "RPBE": 1.44, "PBEsol": 1.66}], "agreement": {"margin": 0.1, "all methods": {"on_each_member's_sign": {"agree": 2, "disagree": 0}, "on_each_pair's_order": {"agree": 1, "disagree": 0}}, "RPBE against r²SCAN": {"on_each_member's_sign": {"agree": 2, "disagree": 0}, "on_each_pair's_order": {"agree": 1, "disagree": 0}, "mean_difference": -0.14, "mean_absolute_difference_as_percent_of_the_mean_size": 9.5, "mean_absolute_difference_in_changes_between_members_as_percent_of_their_mean_size": 0.0}, "PBEsol against r²SCAN": {"on_each_member's_sign": {"agree": 2, "disagree": 0}, "on_each_pair's_order": {"agree": 1, "disagree": 0}, "mean_difference": 0.085, "mean_absolute_difference_as_percent_of_the_mean_size": 5.8, "mean_absolute_difference_in_changes_between_members_as_percent_of_their_mean_size": 4.8}}}, {"quantity": "shift from free Hf(MeCp)2Me(OMe)'s C bonded to H, 2 C and Hf, in eV", "methods_and_checks": ["Plane-wave PAW DFT in VASP 6.6.1, as the difference of total energies with and without a core hole, corrected on a surface for the hole's periodic images. Each functional takes the same structure, which r²SCAN+rVV10 in our DFT code relaxed, mostly from a learned potential's proposal. Each element's binding energies are tied to one measured line, so the functionals' agreement on their size shows little, and it's their changes between members that test them. The runs have a frozen core, and on our test molecules r²SCAN's 2p shifts of Al, Si, P and S were on average 6 to 7% larger than all-electron PySCF's, by up to 0.6 eV, and some metals' were off by as large a share or more. A small shift whose initial- and final-state parts nearly cancel can be off by a larger one. A member with unlike atoms of an element gives the sort that its note names. Unless the quantity names an element, that atom can be of another element from one member to the next, as the one that binds comes first. Outside metals each face has its own zero, its vacuum level, so a change of binding energy between faces includes that of their potentials, and spectra wouldn't show it as it stands. Members can differ in their site and coverage, and their own records have the known errors."], "members": [{"member": "bare Mo(110)", "note": "1s of C in Hf(MeCp)2Me(OMe), bonded to H, 2 C and Hf, and to Mo of the surface; counted from free Hf(MeCp)2Me(OMe)'s C bonded to H, 2 C and Hf (the mean of 4 such atoms, at 289.76 eV in r²SCAN, which lie from 289.61 to 289.86); its own record has a doubt; its sort is unchecked against measurements", "RPBE": -0.51, "PBEsol": -0.3}, {"member": "bare Ru(0001)", "note": "1s of C in Hf(MeCp)2Me(OMe), bonded to H, 2 C and Hf, and to Ru of the surface; counted from free Hf(MeCp)2Me(OMe)'s C bonded to H, 2 C and Hf (the mean of 4 such atoms, at 289.76 eV in r²SCAN, which lie from 289.61 to 289.86); its own record has a doubt; its sort is unchecked against measurements", "RPBE": -0.3, "PBEsol": -0.11}]}, {"quantity": "shift from free Hf(MeCp)2Me(OMe)'s C bonded to 3 H and O, in eV", "methods_and_checks": ["Plane-wave PAW DFT in VASP 6.6.1, as the difference of total energies with and without a core hole, corrected on a surface for the hole's periodic images. Each functional takes the same structure, which r²SCAN+rVV10 in our DFT code relaxed, mostly from a learned potential's proposal. Each element's binding energies are tied to one measured line, so the functionals' agreement on their size shows little, and it's their changes between members that test them. The runs have a frozen core, and on our test molecules r²SCAN's 2p shifts of Al, Si, P and S were on average 6 to 7% larger than all-electron PySCF's, by up to 0.6 eV, and some metals' were off by as large a share or more. A small shift whose initial- and final-state parts nearly cancel can be off by a larger one. A member with unlike atoms of an element gives the sort that its note names. Unless the quantity names an element, that atom can be of another element from one member to the next, as the one that binds comes first. Outside metals each face has its own zero, its vacuum level, so a change of binding energy between faces includes that of their potentials, and spectra wouldn't show it as it stands. Members can differ in their site and coverage, and their own records have the known errors."], "members": [{"member": "bare Mo(110)", "note": "1s of C in Hf(MeCp)2Me(OMe), bonded to 3 H and O; counted from free Hf(MeCp)2Me(OMe)'s C bonded to 3 H and O; its own record has a doubt; its sort is unchecked against measurements", "r²SCAN": -0.6, "RPBE": -0.78, "PBEsol": -0.62}, {"member": "bare Ru(0001)", "note": "1s of C in Hf(MeCp)2Me(OMe), bonded to 3 H and O; counted from free Hf(MeCp)2Me(OMe)'s C bonded to 3 H and O; its own record has a doubt; its sort is unchecked against measurements", "r²SCAN": -0.66, "RPBE": -0.81, "PBEsol": -0.67}], "agreement": {"margin": 0.1, "all methods": {"on_each_member's_sign": {"agree": 2, "disagree": 0}, "on_each_pair's_order": {"agree": 0, "disagree": 0, "too_close_to_tell": 1}}, "RPBE against r²SCAN": {"on_each_member's_sign": {"agree": 2, "disagree": 0}, "on_each_pair's_order": {"agree": 0, "disagree": 0, "too_close_to_tell": 1}, "mean_difference": -0.165, "mean_absolute_difference_as_percent_of_the_mean_size": 26.2, "mean_absolute_difference_in_changes_between_members_as_percent_of_their_mean_size": null}, "PBEsol against r²SCAN": {"on_each_member's_sign": {"agree": 2, "disagree": 0}, "on_each_pair's_order": {"agree": 0, "disagree": 0, "too_close_to_tell": 1}, "mean_difference": -0.015, "mean_absolute_difference_as_percent_of_the_mean_size": 2.4, "mean_absolute_difference_in_changes_between_members_as_percent_of_their_mean_size": null}}}, {"quantity": "shift from free Hf(MeCp)2Me(OMe)'s C bonded to 3 C and Hf, in eV", "methods_and_checks": ["Plane-wave PAW DFT in VASP 6.6.1, as the difference of total energies with and without a core hole, corrected on a surface for the hole's periodic images. Each functional takes the same structure, which r²SCAN+rVV10 in our DFT code relaxed, mostly from a learned potential's proposal. Each element's binding energies are tied to one measured line, so the functionals' agreement on their size shows little, and it's their changes between members that test them. The runs have a frozen core, and on our test molecules r²SCAN's 2p shifts of Al, Si, P and S were on average 6 to 7% larger than all-electron PySCF's, by up to 0.6 eV, and some metals' were off by as large a share or more. A small shift whose initial- and final-state parts nearly cancel can be off by a larger one. A member with unlike atoms of an element gives the sort that its note names. Unless the quantity names an element, that atom can be of another element from one member to the next, as the one that binds comes first. Outside metals each face has its own zero, its vacuum level, so a change of binding energy between faces includes that of their potentials, and spectra wouldn't show it as it stands. Members can differ in their site and coverage, and their own records have the known errors."], "members": [{"member": "bare Mo(110)", "note": "1s of C in Hf(MeCp)2Me(OMe), bonded to 3 C and Hf; counted from free Hf(MeCp)2Me(OMe)'s C bonded to 3 C and Hf; its own record has a doubt; its sort is unchecked against measurements", "r²SCAN": -0.3, "RPBE": -0.46, "PBEsol": -0.28}, {"member": "bare Ru(0001)", "note": "1s of C in Hf(MeCp)2Me(OMe), bonded to 3 C and Hf; counted from free Hf(MeCp)2Me(OMe)'s C bonded to 3 C and Hf; its own record has a doubt; its sort is unchecked against measurements", "r²SCAN": -0.11, "RPBE": -0.26, "PBEsol": -0.07}], "agreement": {"margin": 0.1, "all methods": {"on_each_member's_sign": {"agree": 1, "disagree": 0, "too_close_to_tell": 1}, "on_each_pair's_order": {"agree": 1, "disagree": 0}}, "RPBE against r²SCAN": {"on_each_member's_sign": {"agree": 2, "disagree": 0}, "on_each_pair's_order": {"agree": 1, "disagree": 0}, "mean_difference": -0.155, "mean_absolute_difference_as_percent_of_the_mean_size": 75.6, "mean_absolute_difference_in_changes_between_members_as_percent_of_their_mean_size": 5.3}, "PBEsol against r²SCAN": {"on_each_member's_sign": {"agree": 1, "disagree": 0, "too_close_to_tell": 1}, "on_each_pair's_order": {"agree": 1, "disagree": 0}, "mean_difference": 0.03, "mean_absolute_difference_as_percent_of_the_mean_size": 14.6, "mean_absolute_difference_in_changes_between_members_as_percent_of_their_mean_size": 10.5}}}, {"quantity": "shift from free Hf(MeCp)2Me(OMe)'s C bonded to 3 H and C, in eV", "methods_and_checks": ["Plane-wave PAW DFT in VASP 6.6.1, as the difference of total energies with and without a core hole, corrected on a surface for the hole's periodic images. Each functional takes the same structure, which r²SCAN+rVV10 in our DFT code relaxed, mostly from a learned potential's proposal. Each element's binding energies are tied to one measured line, so the functionals' agreement on their size shows little, and it's their changes between members that test them. The runs have a frozen core, and on our test molecules r²SCAN's 2p shifts of Al, Si, P and S were on average 6 to 7% larger than all-electron PySCF's, by up to 0.6 eV, and some metals' were off by as large a share or more. A small shift whose initial- and final-state parts nearly cancel can be off by a larger one. A member with unlike atoms of an element gives the sort that its note names. Unless the quantity names an element, that atom can be of another element from one member to the next, as the one that binds comes first. Outside metals each face has its own zero, its vacuum level, so a change of binding energy between faces includes that of their potentials, and spectra wouldn't show it as it stands. Members can differ in their site and coverage, and their own records have the known errors."], "members": [{"member": "bare Mo(110)", "note": "1s of C in Hf(MeCp)2Me(OMe), bonded to 3 H and C; counted from free Hf(MeCp)2Me(OMe)'s C bonded to 3 H and C; its own record has a doubt; its sort is unchecked against measurements", "r²SCAN": -0.74, "RPBE": -0.92, "PBEsol": -0.74}, {"member": "bare Ru(0001)", "note": "1s of C in Hf(MeCp)2Me(OMe), bonded to 3 H and C, and to Ru of the surface; counted from free Hf(MeCp)2Me(OMe)'s C bonded to 3 H and C (the one at 290.54 eV in r²SCAN, 1.50 Å from its heavy neighbour); its own record has a doubt; its sort is unchecked against measurements", "r²SCAN": -1.09, "RPBE": -1.22, "PBEsol": -1.03}], "agreement": {"margin": 0.1, "all methods": {"on_each_member's_sign": {"agree": 2, "disagree": 0}, "on_each_pair's_order": {"agree": 1, "disagree": 0}}, "RPBE against r²SCAN": {"on_each_member's_sign": {"agree": 2, "disagree": 0}, "on_each_pair's_order": {"agree": 1, "disagree": 0}, "mean_difference": -0.155, "mean_absolute_difference_as_percent_of_the_mean_size": 16.9, "mean_absolute_difference_in_changes_between_members_as_percent_of_their_mean_size": 14.3}, "PBEsol against r²SCAN": {"on_each_member's_sign": {"agree": 2, "disagree": 0}, "on_each_pair's_order": {"agree": 1, "disagree": 0}, "mean_difference": 0.03, "mean_absolute_difference_as_percent_of_the_mean_size": 3.3, "mean_absolute_difference_in_changes_between_members_as_percent_of_their_mean_size": 17.1}}}, {"quantity": "shift from the substrate's own line, of a surface atom that the species has changed, in eV", "methods_and_checks": ["Plane-wave PAW DFT in VASP 6.6.1, as the difference of total energies with and without a core hole, corrected on a surface for the hole's periodic images. Each functional takes the same structure, which r²SCAN+rVV10 in our DFT code relaxed, mostly from a learned potential's proposal. Each element's binding energies are tied to one measured line, so the functionals' agreement on their size shows little, and it's their changes between members that test them. The runs have a frozen core, and on our test molecules r²SCAN's 2p shifts of Al, Si, P and S were on average 6 to 7% larger than all-electron PySCF's, by up to 0.6 eV, and some metals' were off by as large a share or more. A small shift whose initial- and final-state parts nearly cancel can be off by a larger one. A member with unlike atoms of an element gives the sort that its note names. Unless the quantity names an element, that atom can be of another element from one member to the next, as the one that binds comes first. Outside metals each face has its own zero, its vacuum level, so a change of binding energy between faces includes that of their potentials, and spectra wouldn't show it as it stands. Members can differ in their site and coverage, and their own records have the known errors."], "members": [{"member": "bare Mo(110)", "note": "3d5/2 of surface Mo bonded to 10 Mo, and to O of the species; its own record has a doubt; its sort is unchecked against measurements", "r²SCAN": 0.13, "RPBE": 0.09, "PBEsol": 0.1}, {"member": "bare Ru(0001)", "note": "3d5/2 of surface Ru bonded to 9 Ru, and to C and Hf of the species; its own record has a doubt; its sort is unchecked against measurements", "r²SCAN": -0.25, "RPBE": -0.24, "PBEsol": -0.24}], "agreement": {"margin": 0.1, "all methods": {"on_each_member's_sign": {"agree": 1, "disagree": 0, "too_close_to_tell": 1}, "on_each_pair's_order": {"agree": 1, "disagree": 0}}, "RPBE against r²SCAN": {"on_each_member's_sign": {"agree": 1, "disagree": 0, "too_close_to_tell": 1}, "on_each_pair's_order": {"agree": 1, "disagree": 0}, "mean_difference": -0.015, "mean_absolute_difference_as_percent_of_the_mean_size": 13.2, "mean_absolute_difference_in_changes_between_members_as_percent_of_their_mean_size": 13.2}, "PBEsol against r²SCAN": {"on_each_member's_sign": {"agree": 1, "disagree": 0, "too_close_to_tell": 1}, "on_each_pair's_order": {"agree": 1, "disagree": 0}, "mean_difference": -0.01, "mean_absolute_difference_as_percent_of_the_mean_size": 10.5, "mean_absolute_difference_in_changes_between_members_as_percent_of_their_mean_size": 10.5}}}]}